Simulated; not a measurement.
{"formula": "Ba2SrUO6", "space_group": "Fm-3m", "property": "Bader charges", "method": {"name": "r²SCAN, with Bader's analysis of the density", "program": "our DFT code", "known_error": "In our tests on over 100 crystals, our DFT code's and VASP's mean charges of an element differed by 0.01 e in the median, and by about 0.3 e at most, in perchlorates, where our DFT code's match a calculation with all the electrons."}, "notes": ["A Bader charge is not an oxidation state: in a salt it's usually smaller, and in an alloy it also counts how the atoms share the space.", "Our own script averages the atoms' charges, and gives any maximum of the density on a bond between two like atoms of a non-metal or metalloid to those atoms.", "The values leave out spin–orbit coupling.", "The remaining notes are on the crystal's structure and ground state.", "A real form can lie above another if it is made at high pressure or temperature. DFT can also misrank two forms, as r²SCAN puts rutile above anatase, and hcp Co above bcc.", "Where empty 5f levels set the gap, that in r²SCAN can be far narrower than a hybrid functional's, and we haven't tested it against measurement.", "With spin–orbit coupling a gap in r²SCAN is usually too narrow, so it needn't be nearer the real one than the gap without."], "caution": "The crystal's structure or ground state is in some doubt; see the notes after the results.", "structure": {"cell": {"a": 8.913}, "sites": [["Ba", "8c", 0.25, 0.25, 0.25], ["Sr", "4a", 0, 0, 0], ["U", "4b", 0.5, 0.5, 0.5], ["O", "24e", 0.2674, 0, 0]], "relaxed_in": "r²SCAN", "starting_structure": "a calculated one from the Materials Project"}, "values": {"mean_charges_e": {"Ba": 1.62, "Sr": 1.58, "U": 2.93, "O": -1.29}, "mean_basin_volumes_Å3": {"Ba": 26.2, "Sr": 15.1, "U": 13.7, "O": 16.0}}, "ground_state": {"method": "r²SCAN", "program": "our DFT code", "energy_above_hull_meV_per_atom": 74, "magnetic_order": "none"}, "notes_on_the_results": {"notes": ["The remaining notes are on the crystal's structure and ground state.", "The crystal lies 74 meV per atom above another structure of this formula, one from the Materials Project in space group P2_1/c."]}, "run_times": {"this_property": ["Our DFT code, r²SCAN single point with Bader charges (10 atoms, 6×6×6 k-mesh): 9 s on 4 vCPUs (AMD EPYC)."]}}